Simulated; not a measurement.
{"formula": "HfO2", "space_group": "P2_1/c", "property": "point defect", "of": {"defect": "interstitial Ag"}, "method": {"name": "r²SCAN supercell at one k-point, searched from several starting structures in PBEsol, relaxed in VASP, given its energies by single points in our DFT code, corrected for its size, and set against HSE06's band edges, with VASP's changes of energy in a larger supercell of 144 atoms", "program": "VASP 6.6.1 for the supercells' structures, with our DFT code for their energies, our DFT code for the band edges and the permittivity, and pydefect 0.10.1 for the correction", "known_error": "This sort of defect wasn't checked systematically, but donors' levels deeper than 0.1 eV were 0.4 eV from measured ones on average, and anion vacancies' 0.6 eV; formation energies were 0.5 eV off for Schottky and Frenkel pairs, nearly all in halides, and a like calculation of neutral oxygen vacancies was 0.8 eV off; those tests had no larger supercell. All those tests but the oxygen vacancies' had VASP's energies for the supercells, and not our DFT code's. The cells weren't relaxed again in our DFT code, which would usually change the energies only slightly. A capture's relaxation and emission peak are more sensitive to that."}, "notes": ["Charges from +3 to −3 were calculated, in a supercell of 72 atoms whose images lie 9.5 Å apart. There, at one mean-value k-point, away from Γ, VASP relaxed 35 defect structures with PBEsol, and then, with r²SCAN, the best at each charge that the defect held. A relaxation stops, often at its first step in the second functional, once it is predicted to gain under 4 meV more in the first or 8 meV in the second, and that gain is counted. One that runs out of steps may have up to 50 meV left. The size correction (after Kumagai and Oba) uses a static permittivity of 15 to 20 by axis.", "Where Ag has a partly filled d or f shell, its levels are less sure, since r²SCAN misplaces such a shell.", "A charge more negative than −1 would be unusual for this defect, and isn't counted. Its last electrons may be trapped on the host's atoms beside it. Whether a charge more negative than −1 is stable isn't known, since that turns on an energy that this method can't give.", "The remaining notes are on the crystal's structure and ground state.", "The gap in r²SCAN is typically 20 to 30% too narrow, by our tests."], "caution": "Some of these results are doubtful; see the notes after them.", "values": {"host_band_gap_eV": 5.69, "stable_charges": [3, 2, 1, -1], "further_charges_may_be_stable": true, "transition_levels": [{"charges": "+3/+2", "above_valence_band_eV": 1.24, "below_conduction_band_eV": 4.45}, {"charges": "+2/+1", "above_valence_band_eV": 1.63, "below_conduction_band_eV": 4.06}, {"charges": "+1/-1", "above_valence_band_eV": 4.65, "below_conduction_band_eV": 1.04}], "formation_energy_with_fermi_level_at_valence_band_top_eV": {"+3": -1.2, "+2": 0.04, "+1": 1.66, "0": 6.5, "-1": 10.96}, "formation_energy_with_fermi_level_in_mid_gap_eV": 4.51, "growth_for_these_energies": {"favours_the_defect": "most", "chemical_potentials_from_elements_at_0_K_eV": {"Ag": 0.0}, "in_equilibrium_with": ["elemental Ag"]}, "unpaired_electrons": {"+3": 0, "+2": 1, "+1": 0, "-1": 0}, "capture_of_a_carrier": {"charge_before": 2, "captures": "electron", "zero_phonon_line_eV": 4.06, "relaxation_energy_eV": null, "mean_phonon_energy_meV": null, "huang_rhys_factor": null, "classical_barrier_to_nonradiative_capture_eV": null, "emission_peak_if_radiative_eV": null, "emission_width_at_300_K_eV": null}}, "structure": {"cell": {"a": 5.115, "b": 5.181, "c": 5.296, "beta": 99.48}, "sites": [["Hf", "4e", 0.2238, 0.0419, 0.2918], ["O", "4e", 0.0519, 0.7424, 0.5216], ["O", "4e", 0.4302, 0.1667, 0.6556]], "relaxed_in": "r²SCAN", "starting_structure": "a measured one from the Crystallography Open Database"}, "ground_state": {"method": "r²SCAN", "program": "our DFT code", "energy_above_hull_meV_per_atom": 0, "magnetic_order": "none"}, "notes_on_the_results": {"notes": ["Aligned by the mean electrostatic potential, HSE06's valence-band top lies 0.69 eV below r²SCAN's, and its conduction-band bottom 0.45 eV above r²SCAN's, whose gap is 4.55 eV with the supercell's settings. These values leave out spin–orbit coupling, which hardly changes the ground state's gap. Unless it is said below, a deep level stays put while those edges move, so its depth changes by that edge's shift.", "The formation energies and levels are from single points in our DFT code with r²SCAN, at the same k-point, on the structures that VASP relaxed: the perfect cell's and the defect's at charges of +3, +2, +1, 0, −1, −2 and −3. The elements' energies are our DFT code's too, as the chemical potentials are. The structures, the spins, the orbitals that decide which states count, the changes in the larger supercell and the relaxation that follows a capture are VASP's. So are r²SCAN's own gap and band edges above.", "With r²SCAN, VASP also relaxed the states that are stable or nearly so in a larger supercell, of 144 atoms whose images lie 12.4 Å apart, and corrected them likewise. That changed their energies by +0.03 eV at +3, −0.01 eV at +2, −0.02 eV at +1, +0.03 eV at 0, +0.09 eV at −1, 0.00 eV at −2 and +0.15 eV at −3. The results include those changes, while the structures, the relaxation that follows a capture and any other state's energy are the first cell's. Counting from the valence-band top, the first cell alone gave (+3/+2) at 1.28 eV; (+2/+1) at 1.63 eV; (+1/−1) at 4.59 eV; (−1/−3) at 5.44 eV. Not all of that is settled.", "The level (+1/−1) takes more than one electron at once (negative U), and there the charge 0 lies 0.18 eV higher.", "At a charge of +1, it has 5 O at 2.11 to 2.44 Å. At a charge of +2, with one unpaired electron and 36% of the atoms' spin on one Ag, it has 4 O at 2.08 Å. At a charge of +3, it has 4 O at 1.98 Å. At a charge of −1, it has 4 O at 2.13 to 2.59 Å and 1 Hf at 2.58 Å, and one O atom has moved 0.9 Å away from it. At a charge of −2, with one unpaired electron and 33% of the atoms' spin on one Hf, it has 4 O at 2.16 to 2.58 Å and 2 Hf at 2.54 to 2.62 Å, and one O atom has moved 0.9 Å away from it.", "At a charge of +2 the defect can capture an electron from the conduction-band bottom, which frees 4.06 eV. The energy that the atoms then give to phonons is too sensitive to the small forces that were left on the initial structure, so it isn't given, and nor is what follows from it. Any error in HSE06's gap passes into these energies.", "These numbers aren't settled, and are only for information. With the Fermi level at the valence-band top, the formation energy came out at 16.41 eV at a charge of −2 and 21.90 eV at −3. Counted from the valence-band top, the runs put the level (−1/−2) at 5.45 eV and the level (−2/−3) at 5.50 eV.", "With the Fermi level less than 0.40 eV above the valence-band top its energy is below zero, so it would form until it had pushed the Fermi level back.", "The size correction reaches 1.8 eV in the first supercell, so the energy at a charge of +3 is less sure. No charge more positive than +3 was calculated, though it may reach one, so a level may be missing, and the formation energy too high. Each charge's spin was chosen in PBEsol, at a k-point that splits degenerate levels, so a higher one may be the true one. Only its likeliest places were calculated, so a lower one may have been missed. Only the nearest neighbours are listed, so longer bonds may be left out. HSE06 often makes so wide a gap too narrow, by a few tenths of an eV or, in the widest, by over 2 eV, so levels may lie further from one edge or both than is given, and one just inside the true gap may be missed. The edges' error also passes into the formation energies of charged states, and of those with a shallow or localised carrier."]}, "run_times": {"this_property": ["Our DFT code, r²SCAN single point, 9 runs: from 15 s (12 atoms, 72 k-points) to 53 s (73 atoms, 1 k-point, spin-polarised, charged cell) on 4 vCPUs (Intel Xeon), summing to 5.0 min.", "Our DFT code, HSE06 single point with band energies (12 atoms, 40 k-points, bands at 5 k-points): 63 s on 16 vCPUs (Intel Xeon).", "Our DFT code, r²SCAN single point with band energies (12 atoms, 126 k-points, bands at 4 k-points): 15 s on 4 vCPUs (Intel Xeon).", "Our DFT code, r²SCAN DFPT Γ-point phonons, permittivity and Born charges with their ground state (12 atoms, 72 k-points, further k-points of its own for the field's response): 29 s on 16 vCPUs (Intel Xeon).", "pydefect, finite-size charge corrections, 46 runs: 2 to 3 s each on 4 vCPUs (AMD EPYC), summing to 97 s.", "Its runs, timed or not, include those on the perfect crystal, and any on an element, but not those behind its hull of competing phases."]}}